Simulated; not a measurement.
{"formula": "BiPtAlO6", "space_group": "P-31c", "property": "electric field gradients and quadrupole couplings", "method": {"name": "r²SCAN", "program": "dft", "known_error": "In our tests on 74 crystals, 83 quadrupole couplings of various elements lay typically 10% from the measured ones, and within 25% four times in five, though small ones can be far off."}, "notes": ["The gradients are for atoms at rest. Vzz is the tensor's principal value of largest size. A coupling is the size of eQVzz/h, for the isotope's tabulated quadrupole moment Q (Stone, IAEA, INDC(NDS)-0833, 2021, and for Bi arXiv:2503.19488). The gradients are calculated with harder PAW data than usual, which can change the gradients at elements other than Bi by about a tenth.", "Spin–orbit coupling is left out, which can move the gradients at and beside Bi and Pt. In our tests it moved some heavy elements' by next to nothing, and Bi's in Bi₂Se₃ by over half."], "caution": "Some of these results are doubtful; see the notes after them.", "values": {"sites": {"Bi": {"Vzz_1e21_V_per_m2": -8.45, "asymmetry": 0.0, "Vzz_axis": "along c", "isotope": "209Bi", "quadrupole_coupling_size_MHz": 86.2, "highest_NQR_line_MHz": 14.4}, "Pt": {"Vzz_1e21_V_per_m2": null}, "Al": {"Vzz_1e21_V_per_m2": 0.34, "asymmetry": 0.0, "isotope": "27Al", "quadrupole_coupling_size_MHz": 1.22, "highest_NQR_line_MHz": 0.367}, "O": {"Vzz_1e21_V_per_m2": -13.5, "asymmetry": 0.84, "isotope": "17O", "quadrupole_coupling_size_MHz": 8.34, "highest_NQR_line_MHz": 2.26}}}, "structure": {"cell": {"a": 5.035, "c": 9.086}, "sites": [["Bi", "2b", 0, 0, 0], ["Pt", "2c", "1/3", "2/3", 0.25], ["Al", "2d", "2/3", "1/3", 0.25], ["O", "12i", 0.0142, 0.3627, 0.6337]], "relaxed_in": "r²SCAN", "starting_structure": "a calculated one from the Alexandria database"}, "ground_state": {"method": "r²SCAN", "program": "dft", "energy_above_hull_meV_per_atom": 75, "magnetic_order": "none"}, "notes_on_the_results": {"notes": ["In 10²¹ V/m², Vzz comes out as −4.12 (asymmetry 0.00) at Pt. That isn't given as a value, since it's what is left of large parts that cancel, on which our codes have disagreed.", "By Löwdin's projections, Bi's p orbital along the axis of Vzz holds 0.55 electrons, and the two across it 0.52 each on average. These counts move charge from anions to cations, so they compare only between sites with like neighbours, and to about 0.03 electron. In our tests an imbalance of under 0.2 electron followed the gradient poorly.", "At Al and O, a coarser mesh of k-points may change the gradient by up to a quarter, or by 0.04 × 10²¹ V/m² where it is small.", "Where the asymmetry is near 1, Vzz's sign and axis say little.", "The remaining notes are on the crystal's structure and ground state.", "The ground state's bands, in r²SCAN, touch or overlap only slightly, and that functional can close a real gap.", "Spin–orbit coupling takes the ground state's density of states at the Fermi level from 0.06 to 0.04 per eV per atom."]}, "run_times": {"this_property": ["r²SCAN single point with electric field gradients, 2 runs (18 atoms, 800 eV cutoff): 21 s (600 k-points) and 32 s (1,183 k-points) on 16 vCPUs (AMD EPYC).", "r²SCAN single point (18 atoms, 600 k-points): 10 s on 16 vCPUs (AMD EPYC).", "Together these used 17 vCPU-minutes."]}}